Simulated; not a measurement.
{"formula": "MgV2(PO4)2", "space_group": "C2/c", "property": "electric field gradients and quadrupole couplings", "method": {"name": "r²SCAN+U (U = 1 eV on V)", "program": "dft", "known_error": "In our tests on 74 crystals, none a known magnet or with a U, 83 quadrupole couplings lay typically 10% from the measured ones, but small ones can be far off, and in four salts with nearly degenerate d orbitals Fe's Mössbauer splittings were mostly 1.6 to 3 times too large."}, "notes": ["The gradients are for atoms at rest. Vzz is the tensor's principal value of largest size. A coupling is the size of eQVzz/h, for the isotope's tabulated quadrupole moment Q (Stone, IAEA, INDC(NDS)-0833, 2021). A site's number counts its element's sites in the structure's order.", "The gradients are those of the magnetic state, whose order, uneven filling of the orbitals or slight distortion can give a site a gradient or an asymmetry that the structure's symmetry forbids. Where it makes a site's atoms differ, the largest is given. An NQR line leaves out the hyperfine field of that order, which would split it.", "The remaining notes are on the crystal's structure and ground state.", "In our tests on oxides, the gap in r²SCAN with a U missed measured ones by 0.5 eV on average, and was about as often too wide as too narrow.", "r²SCAN+U can choose the wrong magnetic order, or give one to a crystal that really has none."], "caution": "Some of these results are doubtful; see the notes after them.", "structure": {"cell": {"a": 16.034, "b": 4.732, "c": 17.266, "beta": 116.2}, "sites": [["Mg", "8f", 0.1661, 0.1527, 0.1663], ["V", "4c", 0.25, 0.25, 0], ["V", "4e", 0, 0.1703, 0.25], ["V", "8f", 0.0898, 0.2184, 0.4603], ["P", "8f", 0.0219, 0.2942, 0.6202], ["P", "8f", 0.225, 0.2074, 0.368], ["O", "8f", 0.0431, 0.3838, 0.1361], ["O", "8f", 0.0581, 0.1383, 0.7058], ["O", "8f", 0.0737, 0.1589, 0.573], ["O", "8f", 0.0846, 0.2733, 0.9391], ["O", "8f", 0.1246, 0.2137, 0.3564], ["O", "8f", 0.2205, 0.108, 0.5517], ["O", "8f", 0.2325, 0.3292, 0.2891], ["O", "8f", 0.2343, 0.4071, 0.1118]], "relaxed_in": "r²SCAN+U (U = 1 eV on V)", "starting_structure": "a calculated one from the Materials Project"}, "values": {"sites": {"Mg": {"Vzz_1e21_V_per_m2": 1.07, "asymmetry": 0.51, "isotope": "25Mg", "quadrupole_coupling_size_MHz": 5.14, "highest_NQR_line_MHz": 1.47}, "V1": {"Vzz_1e21_V_per_m2": 7.11, "asymmetry": 0.76, "Vzz_axis": "at 86° to its shortest bond (to O)", "isotope": "51V", "quadrupole_coupling_size_MHz": 8.94, "highest_NQR_line_MHz": 1.8}, "V2": {"Vzz_1e21_V_per_m2": -6.5, "asymmetry": 0.29, "Vzz_axis": "towards a neighbouring O", "isotope": "51V", "quadrupole_coupling_size_MHz": 8.17, "highest_NQR_line_MHz": 1.74}, "V3": {"Vzz_1e21_V_per_m2": 7.27, "asymmetry": 0.45, "Vzz_axis": "at 90° to its shortest bond (to O)", "isotope": "51V", "quadrupole_coupling_size_MHz": 9.14, "highest_NQR_line_MHz": 1.92}, "P1": {"Vzz_1e21_V_per_m2": 1.54, "asymmetry": 0.96}, "P2": {"Vzz_1e21_V_per_m2": 1.35, "asymmetry": 0.17}, "O1": {"Vzz_1e21_V_per_m2": 7.58, "asymmetry": 0.17, "isotope": "17O", "quadrupole_coupling_size_MHz": 4.69, "highest_NQR_line_MHz": 1.4}, "O2": {"Vzz_1e21_V_per_m2": 8.39, "asymmetry": 0.35, "isotope": "17O", "quadrupole_coupling_size_MHz": 5.19, "highest_NQR_line_MHz": 1.52}, "O3": {"Vzz_1e21_V_per_m2": 8.15, "asymmetry": 0.43, "isotope": "17O", "quadrupole_coupling_size_MHz": 5.04, "highest_NQR_line_MHz": 1.46}, "O4": {"Vzz_1e21_V_per_m2": 8.52, "asymmetry": 0.85, "isotope": "17O", "quadrupole_coupling_size_MHz": 5.28, "highest_NQR_line_MHz": 1.43}, "O5": {"Vzz_1e21_V_per_m2": 8.89, "asymmetry": 0.5, "isotope": "17O", "quadrupole_coupling_size_MHz": 5.5, "highest_NQR_line_MHz": 1.58}, "O6": {"Vzz_1e21_V_per_m2": 9.48, "asymmetry": 0.46, "isotope": "17O", "quadrupole_coupling_size_MHz": 5.87, "highest_NQR_line_MHz": 1.69}, "O7": {"Vzz_1e21_V_per_m2": 8.39, "asymmetry": 0.68, "isotope": "17O", "quadrupole_coupling_size_MHz": 5.19, "highest_NQR_line_MHz": 1.45}, "O8": {"Vzz_1e21_V_per_m2": 7.93, "asymmetry": 0.66, "isotope": "17O", "quadrupole_coupling_size_MHz": 4.91, "highest_NQR_line_MHz": 1.37}}}, "ground_state": {"method": "r²SCAN+U", "program": "dft", "energy_above_hull_meV_per_atom": 67, "magnetic_order": "antiferromagnetic"}, "notes_on_the_results": {"notes": ["By Löwdin's projections, V1's d orbitals hold 3.50 electrons, and dxy + dx²−y² − (dxz + dyz)/2 − dz² is +0.07, with z along the axis of Vzz; V2's d orbitals hold 3.52 electrons, and dxy + dx²−y² − (dxz + dyz)/2 − dz² is −0.07, with z along the axis of Vzz; V3's d orbitals hold 3.53 electrons, and dxy + dx²−y² − (dxz + dyz)/2 − dz² is +0.07, with z along the axis of Vzz. These counts move charge from anions to cations, so they compare only between sites with like neighbours, and to about 0.03 electron. A positive imbalance makes Vzz more positive, but uneven p orbitals, which aren't counted, often outweigh it.", "Where the asymmetry is near 1, Vzz's sign and axis say little.", "The remaining notes are on the crystal's structure and ground state.", "The electrons with a U may settle in several states, and this is the lowest that a search found in this cell."]}, "run_times": {"this_property": ["r²SCAN+U single point with electric field gradients (104 atoms, 50 k-points, spin-polarised): 9.9 min on 16 vCPUs (AMD EPYC).", "r²SCAN+U single point (104 atoms, 50 k-points, spin-polarised): 5.0 min on 32 vCPUs (Intel Xeon).", "Together these used 5.3 vCPU-hours."]}}